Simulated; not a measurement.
{"formula": "Mg2CdTeSe2", "space_group": "Cmc2_1", "property": "Seebeck coefficient against doping and temperature", "of": {"carriers": "electrons"}, "method": {"name": "Boltzmann equation at a constant relaxation time, on r²SCAN's bands with spin–orbit coupling and without rVV10", "program": "The DFT code and BoltzTraP2 26.3.1", "known_error": "In our only tests with gaps over 1 eV in r²SCAN, on three oxides and TiCoSb, whose gaps reach 2.2 eV, it fell short of all 14 measured coefficients, typically by a third."}, "notes": ["BoltzTraP2 interpolated the bands from 93 k-points that symmetry leaves distinct, and misses further points near the edges by about 1 meV.", "Each mass is that of one parabolic band with as many electrons and the same conductivity or Seebeck coefficient.", "The values without an axis are for grains of all orientations side by side.", "While one sign of carrier conducts, the coefficient depends on how the relaxation time changes with energy, and not on its length. The second set of values has scattering in proportion to the density of states, which in doped crystals missed measurements by more, nearly always falling short, and sometimes had the wrong sign.", "The highest power factor is sought among the dopings of 10¹⁷ to 10²¹ per cm³ that give the coefficient the carriers' own sign, and leave the Fermi level within 0.5 eV of the gap.", "Doping only moves the Fermi level in the static crystal's bands, which is crude at 10²¹ per cm³. Phonon drag and polarons are left out, and whether the crystal can be so doped or so heated isn't calculated.", "The remaining notes are on the crystal's structure and ground state.", "The gap in r²SCAN+rVV10 is typically 20 to 30% too narrow, by our tests.", "With spin–orbit coupling a gap in r²SCAN+rVV10 is usually too narrow, so it needn't be nearer the real one than the gap without."], "caution": "Some of these results are doubtful; see the notes after them.", "values": {"net_doping_per_cm3": [1e+18, 1e+19, 1e+20, 1e+21], "seebeck_coefficient_microvolt_per_K": {"300 K": [-282, -113, -29, null], "600 K": [-372, -186, -58, null], "900 K": [-427, -236, -87, null]}, "seebeck_coefficient_with_scattering_by_density_of_states_microvolt_per_K": {"300 K": [-233, -77, -11, null], "600 K": [-319, -138, -24, null], "900 K": [-370, -181, -39, null]}, "seebeck_coefficient_by_axis_microvolt_per_K": {"a": {"300 K": [-282, -112, -29, null], "600 K": [-372, -185, -57, null], "900 K": [-426, -234, -85, null]}, "b": {"300 K": [-282, -113, -29, null], "600 K": [-372, -186, -58, null], "900 K": [-428, -236, -87, null]}, "c": {"300 K": [-282, -113, -30, null], "600 K": [-373, -186, -59, null], "900 K": [-428, -237, -88, null]}}, "conductivity_over_relaxation_time_1e18_per_ohm_m_s": {"300 K": [0.14, 1.4, 11, null], "600 K": [0.13, 1.3, 11, null], "900 K": [0.13, 1.2, 10, null]}, "conductivity_over_relaxation_time_by_axis_1e18_per_ohm_m_s": {"a": {"300 K": [0.14, 1.4, 11, null], "600 K": [0.13, 1.3, 10, null], "900 K": [0.13, 1.2, 10, null]}, "b": {"300 K": [0.14, 1.3, 11, null], "600 K": [0.13, 1.3, 10, null], "900 K": [0.12, 1.2, 10, null]}, "c": {"300 K": [0.15, 1.4, 11, null], "600 K": [0.14, 1.4, 11, null], "900 K": [0.13, 1.3, 11, null]}}, "fermi_level_above_the_conduction_band_bottom_eV": {"300 K": [-0.01, 0.08, 0.35, null], "600 K": [-0.09, 0.05, 0.35, null], "900 K": [-0.19, 0.01, 0.33, null]}, "conductivity_mass_in_electron_masses": {"300 K": [0.2, 0.21, 0.26, null], "600 K": [0.21, 0.22, 0.26, null], "900 K": [0.22, 0.23, 0.27, null]}, "seebeck_mass_in_electron_masses": {"300 K": [0.19, 0.19, 0.21, null], "600 K": [0.19, 0.2, 0.21, null], "900 K": [0.2, 0.2, 0.22, null]}, "highest_power_factor_over_relaxation_time_1e10_W_per_m_K2_s": {"300 K": 1.8, "600 K": 4.8, "900 K": 8.5}, "doping_at_that_power_factor_per_cm3": {"300 K": 7e+18, "600 K": 2e+19, "900 K": 4e+19}, "seebeck_coefficient_at_that_power_factor_microvolt_per_K": {"300 K": -132, "600 K": -138, "900 K": -139}, "gap_of_these_bands_eV": 2.34}, "structure": {"cell": {"a": 13.077, "b": 7.498, "c": 7.064}, "sites": [["Mg", "8b", 0.1778, 0.156, 0], ["Cd", "4a", 0, 0.3163, 0.4743], ["Te", "4a", 0, 0.3206, 0.8734], ["Se", "8b", 0.1733, 0.1613, 0.3641]], "relaxed_in": "r²SCAN+rVV10", "starting_structure": "a calculated one from the Alexandria database"}, "ground_state": {"method": "r²SCAN+rVV10", "program": "dft", "energy_above_hull_meV_per_atom": 57, "magnetic_order": "none"}, "notes_on_the_results": {"notes": ["The bands have a gap of 2.34 eV, against a gap of 2.51 eV without spin–orbit coupling.", "Within 0.3 eV of their bottom, the conduction bands have minima at Γ (one valley).", "A null Seebeck coefficient at one doping is where the Fermi level would lie over 0.5 eV beyond the gap, which wasn't calculated."]}, "run_times": {"this_property": ["r²SCAN single point, 2 runs (12 atoms): 16 s (36 k-points) and 17 s (120 k-points) on 4 vCPUs.", "r²SCAN single point with band energies, 2 runs (12 atoms, 36 k-points): 12 s (bands at 4 k-points) and 41 s (bands at 51 k-points) on 4 vCPUs.", "r²SCAN+SOC single point with band energies, 4 runs (12 atoms, 36 k-points): from 21 s (bands at 4 k-points) to 33 s (bands at 31 k-points) on 16 vCPUs (AMD EPYC), summing to 1.8 min.", "BoltzTraP2, band interpolation and Boltzmann transport (12 atoms, 16 bands, 93 irreducible k-points): 11 s on 4 vCPUs (AMD EPYC).", "BoltzTraP2, band interpolation and search for valleys (12 atoms, 16 bands, 93 irreducible k-points): 6 s on 4 vCPUs (AMD EPYC).", "Together these used 36 vCPU-minutes."]}}